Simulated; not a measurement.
{"formula": "Sm(SeO3)Cl", "space_group": "Pnma", "property": "Raman spectrum", "method": {"name": "harmonic modes at Γ, from force constants, Born charges and Raman tensors by perturbation theory in r²SCAN, with Placzek's formula for a powder's areas at 532 nm and 300 K, off resonance", "program": "Our DFT code, with our own scripts for the modes, their symmetries and their areas", "known_error": "In our tests on 40 insulators, half of 110 measured Raman lines were met within 1.4%, and nine in ten within 7%; the line of largest area was the one that is measured strongest in 8 of 10 crystals (whose spectra we took from memory), and no efficiency was set against a measured one."}, "notes": ["Strongest means of largest area. Widths aren't calculated, and a narrow line may stand taller.", "Only a few kinds of bond are examined in naming a mode's motion, so it may also stretch others.", "Our tests of these vibrations against measurement had no crystal with a partly filled 4f shell in the core.", "The remaining notes are on the crystal's structure and ground state.", "Sm is calculated as trivalent, with its 4f electrons held in the core, so their moment and levels are left out. Its PAW file is pslibrary's, regenerated with an added f projector that was set by agreement with VASP.", "Sm's empty 4f level may really lie below the conduction band, and narrow the gap.", "The gap in r²SCAN is usually too narrow, unless a real 4f level lies inside it."], "caution": "Some of these results are doubtful; see the notes after them.", "values": {"lines_allowed_by_symmetry": 36, "strongest_line_cm-1": 866, "strongest_line_percent_of_area": 27, "strongest_line_efficiency_1e-9_per_cm_per_sr": 170, "total_efficiency_1e-9_per_cm_per_sr": 640, "lines": [{"frequency_cm-1": 53, "symmetry": "B2g", "area_percent_of_strongest": "<1", "kinetic_energy_and_motion": "Sm 40%, Se 27%, Cl 19%"}, {"frequency_cm-1": 57, "symmetry": "Ag", "area_percent_of_strongest": "<1", "kinetic_energy_and_motion": "Se 46%, O 22%, Sm 21%; shifts SeO₃ groups"}, {"frequency_cm-1": 61, "symmetry": "B3g", "area_percent_of_strongest": 9, "kinetic_energy_and_motion": "Cl 86%"}, {"frequency_cm-1": 71, "symmetry": "B1g", "area_percent_of_strongest": 15, "kinetic_energy_and_motion": "Cl 94%"}, {"frequency_cm-1": 81, "symmetry": "Ag", "area_percent_of_strongest": "<1", "kinetic_energy_and_motion": "Sm 72%"}, {"frequency_cm-1": 89, "symmetry": "B3g", "area_percent_of_strongest": "<1", "kinetic_energy_and_motion": "O 37%, Se 34%, Sm 26%"}, {"frequency_cm-1": 93, "symmetry": "B1g", "area_percent_of_strongest": 1, "kinetic_energy_and_motion": "Se 48%, Sm 27%, O 21%"}, {"frequency_cm-1": 101, "symmetry": "Ag", "area_percent_of_strongest": 34, "kinetic_energy_and_motion": "Cl 72%"}, {"frequency_cm-1": 103, "symmetry": "B2g", "area_percent_of_strongest": 2, "kinetic_energy_and_motion": "O 43%, Se 33%, Sm 20%"}, {"frequency_cm-1": 105, "symmetry": "B2g", "area_percent_of_strongest": 4, "kinetic_energy_and_motion": "Sm 64%, Cl 19%"}, {"frequency_cm-1": 114, "symmetry": "B3g", "area_percent_of_strongest": "<1", "kinetic_energy_and_motion": "O 72%; turns SeO₃ groups"}, {"frequency_cm-1": 124, "symmetry": "B1g", "area_percent_of_strongest": "<1", "kinetic_energy_and_motion": "O 92%; turns SeO₃ groups"}, {"frequency_cm-1": 141, "symmetry": "B2g", "area_percent_of_strongest": 31, "kinetic_energy_and_motion": "Cl 60%, Sm 17%"}, {"frequency_cm-1": 151, "symmetry": "Ag", "area_percent_of_strongest": 2, "kinetic_energy_and_motion": "Sm 79%"}, {"frequency_cm-1": 174, "symmetry": "B2g", "area_percent_of_strongest": 1, "kinetic_energy_and_motion": "O 43%, Sm 38%, Se 17%"}, {"frequency_cm-1": 185, "symmetry": "B1g", "area_percent_of_strongest": "<1", "kinetic_energy_and_motion": "Sm 65%, O 18%, Se 16%"}, {"frequency_cm-1": 191, "symmetry": "Ag", "area_percent_of_strongest": 12, "kinetic_energy_and_motion": "Se 46%, O 42%"}, {"frequency_cm-1": 192, "symmetry": "B3g", "area_percent_of_strongest": "<1", "kinetic_energy_and_motion": "Sm 66%, Se 18%, O 15%"}, {"frequency_cm-1": 220, "symmetry": "Ag", "area_percent_of_strongest": 2, "kinetic_energy_and_motion": "O 65%, Se 20%"}, {"frequency_cm-1": 224, "symmetry": "B2g", "area_percent_of_strongest": 3, "kinetic_energy_and_motion": "Se 43%, O 38%, Sm 16%; shifts SeO₃ groups"}, {"frequency_cm-1": 228, "symmetry": "Ag", "area_percent_of_strongest": 7, "kinetic_energy_and_motion": "Cl 85%"}, {"frequency_cm-1": 243, "symmetry": "B2g", "area_percent_of_strongest": "<1", "kinetic_energy_and_motion": "Cl 93%"}, {"frequency_cm-1": 288, "symmetry": "B3g", "area_percent_of_strongest": 16, "kinetic_energy_and_motion": "O 93%; turns SeO₃ groups"}, {"frequency_cm-1": 293, "symmetry": "B1g", "area_percent_of_strongest": 4, "kinetic_energy_and_motion": "O 93%; turns SeO₃ groups"}, {"frequency_cm-1": 340, "symmetry": "B1g", "area_percent_of_strongest": 3, "kinetic_energy_and_motion": "O 88%; bends SeO₃ groups"}, {"frequency_cm-1": 341, "symmetry": "B3g", "area_percent_of_strongest": "<1", "kinetic_energy_and_motion": "O 90%; bends SeO₃ groups"}, {"frequency_cm-1": 416, "symmetry": "Ag", "area_percent_of_strongest": 7, "kinetic_energy_and_motion": "O 74%, Se 24%; bends SeO₃ groups"}, {"frequency_cm-1": 432, "symmetry": "B2g", "area_percent_of_strongest": 11, "kinetic_energy_and_motion": "O 82%, Se 16%; bends SeO₃ groups"}, {"frequency_cm-1": 484, "symmetry": "Ag", "area_percent_of_strongest": 8, "kinetic_energy_and_motion": "O 85%, Se 15%; bends SeO₃ groups"}, {"frequency_cm-1": 502, "symmetry": "B2g", "area_percent_of_strongest": 1, "kinetic_energy_and_motion": "O 83%, Se 17%; bends SeO₃ groups"}, {"frequency_cm-1": 692, "symmetry": "B3g", "area_percent_of_strongest": 12, "kinetic_energy_and_motion": "O 86%; stretches Se–O antisymmetrically"}, {"frequency_cm-1": 695, "symmetry": "B1g", "area_percent_of_strongest": 9, "kinetic_energy_and_motion": "O 86%; stretches Se–O antisymmetrically"}, {"frequency_cm-1": 754, "symmetry": "Ag", "area_percent_of_strongest": 71, "kinetic_energy_and_motion": "O 86%; stretches Se–O antisymmetrically"}, {"frequency_cm-1": 820, "symmetry": "B2g", "area_percent_of_strongest": 4, "kinetic_energy_and_motion": "O 88%; stretches Se–O"}, {"frequency_cm-1": 866, "symmetry": "Ag", "area_percent_of_strongest": 100, "kinetic_energy_and_motion": "O 92%; stretches Se–O symmetrically"}, {"frequency_cm-1": 872, "symmetry": "B2g", "area_percent_of_strongest": 3, "kinetic_energy_and_motion": "O 89%; stretches Se–O"}], "optical_modes_by_where_symmetry_allows_them": {"Raman": "11Ag + 7B1g + 11B2g + 7B3g", "infrared": "10B1u + 6B2u + 10B3u", "neither Raman nor infrared": "7Au"}, "mean_electronic_permittivity": 3.17}, "structure": {"cell": {"a": 7.38, "b": 7.104, "c": 8.974}, "sites": [["Sm", "4c", 0.1087, 0.25, 0.0382], ["Se", "4c", 0.213, 0.25, 0.6308], ["Cl", "4c", 0.4438, 0.25, 0.1823], ["O", "4c", 0.2519, 0.25, 0.8145], ["O", "8d", 0.143, 0.5754, 0.0688]], "relaxed_in": "r²SCAN", "starting_structure": "a calculated one from the Materials Project"}, "ground_state": {"method": "r²SCAN", "program": "our DFT code", "energy_above_hull_meV_per_atom": 0, "magnetic_order_without_4f_moments": "none"}, "notes_on_the_results": {"notes": ["The line at 754 cm⁻¹ is 71% as strong as the strongest, so the calculation's error could make them change places.", "In the vibration at 866 cm⁻¹, with the largest move of an atom taken as 0.1 Å, the first-order changes of length include +0.08 to +0.11 Å for Se–O (1.67 to 1.73 Å long, and changing most at 1.67) and −0.09 to −0.01 Å for Sm–O (2.27 to 2.43 Å long, and changing most at 2.27).", "For the three strongest lines, the sites with at least 15% of the kinetic energy are: O2 (46%) and O1 (46%) in the Ag line at 866 cm⁻¹; O2 (46%) and O1 (40%) in the Ag line at 754 cm⁻¹; Cl (72%) in the Ag line at 101 cm⁻¹. An element's sites are numbered in the structure's order.", "A separate calculation of its harmonic spectrum, by frozen waves, found no imaginary mode at its own wavevectors."]}, "run_times": {"this_property": ["Our DFT code, r²SCAN DFPT Γ-point phonons, permittivity and Born charges with their ground state (24 atoms, 24 k-points, 32-point k-mesh for the field's response in a reduced basis): 9.6 min on 16 vCPUs (AMD EPYC).", "Our DFT code, r²SCAN DFPT Raman tensors and χ⁽²⁾ with their ground state (24 atoms, 18 k-points, 4×4×4 k-mesh for the field's response in a reduced basis): 16 min on 16 vCPUs (AMD EPYC).", "Together these used 6.9 vCPU-hours."]}}